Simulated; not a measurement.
{"material": "amorphous SiO₂/largely crystalline HfO₂ with an oxide layer of 75% C and 25% Lu", "family": "dipole layers between amorphous silica and largely crystalline hafnia", "design": {"dopant": "Lu", "codopant": "C", "share": 75}, "added_cations_1e14_per_cm2": {"C": 5.44, "Lu": 1.81}, "method": "Learned potentials made this structure. NEP89 quenched the two films, and PET-MAD relaxed them, and then, with every mass set to 25 u, melted the middle of the stack at 5000 K, held it at 3200 K for 4.5 ps, cooled it to 1400 K in 9 ps and then to 100 K, and relaxed it. r²SCAN at 500 eV (PAW, Γ point, dipole correction) then relaxed it for up to 12 steps, towards 0.12 eV/Å. Atoms tagged 0 stayed where the potentials put them, and those tagged 2 moved as one body. The undoped stacks' and crystalline oxides' values were calculated beforehand in the DFT code, with the same PAW files. A threshold shift is the vacuum step of a blank, which is the same stack with a layer of HfO₂, less this stack's. In trials with C alone, no chain of bonds joined the silica to the hafnia in 12 of 16 cells. The shift of such a cell is that of two separate faces with the oxide between them, and not of a bonded gate stack. About half of the carbon was free CO₂.", "check_against_measurements": "This method missed its check: for six elements, differences between mean shifts were 0.32 V off, where 0.25 was allowed and predicting no change gives 0.44. That supports a large change's direction, and not its size. The other quantities are unchecked. No measured shift was compared for C. No measured shift was compared for Lu.", "limits": "There is no silicon channel, gate metal or fixed charge, and the layer was put at the interface by hand. The potentials have no explicit long-range electrostatics. PET-MAD's energies favour large dipoles more than r²SCAN's do, so it probably exaggerates differences between layers. The slab's free faces can set its gap. The melt's height is fixed by an assumed volume for each oxide, which the added thickness mostly repeats.", "note": "This is one small glass. Its step scatters from glass to glass by 0.6 to 1.2 V, depending on the layer, so only the mean of many is a prediction. A state's shares are as the DFT code divides it among the atoms, and another division would give other shares.", "zero_of_the_shifts": "The blank only adds HfO₂ to HfO₂, which should shift nothing, yet its vacuum step lies 0.26 ± 0.05 V from that of the stack with no layer, for an unknown cause. So the zero of these shifts is unsure by about that much, and those from the blank were mostly more negative than the measured ones.", "threshold_shift_of_all_cells_V": {"mean": -0.466, "standard_error": 0.112, "cells": 119, "mean_from_the_stack_with_no_layer": -0.196}, "r2SCAN": {"vacuum_step_hafnia_less_silica_eV": -0.827, "slab_gap_eV": 4.305, "highest_filled_state_shares": {"O": 0.9, "Si": 0.0, "Hf": 0.05, "C": 0.0, "Lu": 0.04}, "lowest_empty_state_shares": {"O": 0.39, "Si": 0.0, "Hf": 0.61, "C": 0.0, "Lu": 0.0}, "threshold_shift_V": -0.743, "largest_force_left_eV_per_angstrom": 0.287, "dopants": {"C": {"effective_coordination_number": 2.62, "oxygen_bond_angstrom": 1.242, "share_of_its_oxygens_on_Si": 0.0, "share_of_its_oxygens_on_Hf": 0.5}, "Lu": {"effective_coordination_number": 4.92, "oxygen_bond_angstrom": 2.193, "share_of_its_oxygens_on_Si": 0.36, "share_of_its_oxygens_on_Hf": 0.27}}, "Si_O_Si_bridges": 47, "oxygens_on_one_Si": 2, "O_O_bonds": 0}, "structure_from_the_learned_potentials": {"cell_angstrom": [10.5, 10.5, 30.0], "elements": "O Si Si O O Si Si O O Si O O O O O O Si Si O O O O O Si O O O O O Si O O Si Si Si O O O O O Si O Si O O Si O Si O O O O O O Si Si Si O Si O Si O O O O O Si Si Si O O O O O O O Hf O O Hf Hf O Hf O Hf O O Hf O O O Hf O O Hf O Hf O O Hf O O O O Hf O O O Hf Hf O O O Hf O Hf O Hf O O O Hf O Hf O Hf O O O Hf O O Hf O O Hf O Hf O O O Hf O O C O O O Lu Lu C O O C O C O O O O C C O O O O O", "tags": "01110110100100100000110011110000010110001101001101000110001101001101100012212112121121211212222111121122221221122221211121122112121112212211212211111111111111111111111", "positions_angstrom": [[3.617, 1.126, 7.373], [10.395, 1.951, 11.759], [7.937, 0.458, 11.777], [7.91, 0.715, 10.173], [2.63, 7.328, 5.546], [6.955, 5.785, 11.647], [2.945, 1.528, 11.47], [6.095, 4.151, 5.783], [7.243, 6.829, 12.849], [1.507, 3.139, 6.169], [9.418, 0.23, 6.0], [2.043, 8.481, 9.917], [2.141, 4.634, 5.93], [0.182, 6.115, 5.992], [6.101, 2.902, 10.151], [10.441, 2.784, 5.837], [6.279, 2.517, 5.974], [1.749, 6.162, 6.322], [7.219, 9.412, 6.852], [8.988, 1.961, 7.923], [3.062, 10.436, 11.727], [9.7, 3.247, 12.399], [2.459, 2.173, 5.272], [8.832, 9.543, 6.953], [6.553, 4.254, 12.324], [4.287, 8.312, 11.132], [9.608, 8.14, 10.619], [1.582, 8.351, 12.314], [9.32, 8.074, 6.557], [2.61, 7.685, 8.642], [4.846, 8.746, 6.313], [6.202, 2.205, 7.572], [6.778, 5.261, 6.774], [7.986, 8.286, 13.253], [9.443, 6.507, 6.928], [10.33, 1.588, 10.131], [6.885, 1.645, 12.368], [1.699, 2.822, 7.764], [9.465, 6.393, 8.56], [7.808, 2.2, 5.522], [0.113, 7.736, 11.91], [5.774, 6.275, 10.694], [3.26, 8.761, 6.09], [0.278, 6.213, 11.216], [5.09, 1.649, 5.257], [9.194, 1.832, 6.298], [2.89, 1.68, 9.87], [2.764, 8.908, 11.318], [9.324, 9.931, 8.451], [8.278, 5.656, 10.74], [3.969, 6.852, 8.956], [2.619, 8.9, 7.567], [6.53, 4.688, 8.274], [9.444, 0.714, 12.359], [5.875, 2.76, 11.725], [3.077, 2.262, 8.4], [6.088, 8.315, 7.219], [6.265, 6.781, 6.729], [9.523, 6.547, 10.163], [1.517, 1.986, 12.102], [3.602, 1.123, 5.742], [4.302, 2.361, 12.014], [8.343, 5.433, 6.429], [1.749, 6.509, 7.93], [7.513, 9.449, 12.163], [9.606, 7.953, 13.165], [5.746, 3.326, 8.651], [9.182, 0.916, 9.169], [5.071, 7.506, 9.941], [5.972, 8.356, 8.852], [3.092, 10.142, 5.239], [4.138, 3.494, 8.5], [1.163, 1.214, 18.984], [0.293, 7.802, 22.737], [0.342, 9.553, 24.692], [8.581, 0.699, 19.436], [1.708, 9.552, 23.217], [6.668, 9.567, 21.067], [9.054, 7.232, 19.816], [6.957, 2.545, 23.236], [0.299, 8.06, 20.602], [5.545, 0.8, 22.747], [7.934, 2.617, 19.455], [8.112, 2.075, 15.14], [9.548, 4.296, 24.328], [6.526, 7.743, 19.122], [8.4, 9.549, 24.757], [0.126, 4.104, 20.658], [6.526, 4.221, 19.054], [8.068, 4.295, 22.949], [1.33, 7.312, 18.679], [6.957, 6.046, 23.235], [3.143, 9.55, 24.751], [8.402, 6.049, 24.757], [1.708, 2.551, 23.214], [6.667, 2.554, 21.064], [8.156, 9.2, 19.552], [1.538, 2.632, 21.117], [4.116, 2.32, 20.721], [6.96, 9.547, 23.231], [1.464, 9.603, 21.131], [6.007, 1.026, 18.886], [5.587, 2.545, 24.708], [5.541, 4.294, 22.749], [1.706, 6.052, 23.217], [2.823, 7.802, 22.933], [6.662, 5.939, 21.051], [8.071, 7.797, 22.944], [9.547, 7.798, 24.327], [5.274, 4.217, 20.59], [4.094, 6.175, 20.663], [5.542, 7.79, 22.748], [8.401, 2.545, 24.761], [9.549, 0.798, 24.326], [5.587, 6.043, 24.708], [5.305, 7.834, 20.678], [0.291, 4.3, 22.736], [5.169, 0.613, 20.729], [9.096, 5.333, 15.113], [8.239, 9.096, 17.526], [0.344, 2.551, 24.693], [2.608, 2.462, 19.311], [10.362, 9.398, 19.007], [4.29, 4.299, 24.329], [5.586, 9.547, 24.698], [7.661, 5.967, 19.087], [1.25, 6.048, 20.976], [2.825, 0.799, 22.931], [9.49, 2.457, 20.841], [4.29, 7.798, 24.329], [3.856, 4.2, 19.07], [5.67, 0.677, 16.717], [10.486, 0.62, 20.498], [2.821, 4.304, 22.933], [0.343, 6.049, 24.694], [10.231, 8.938, 17.041], [0.296, 0.805, 22.735], [4.291, 0.798, 24.328], [9.02, 4.461, 19.482], [1.354, 4.168, 19.04], [8.074, 0.797, 22.941], [2.632, 5.74, 19.369], [3.144, 2.55, 24.744], [3.144, 6.052, 24.748], [2.213, 7.692, 17.736], [4.507, 9.427, 14.334], [4.674, 7.21, 14.987], [9.929, 7.068, 16.191], [7.766, 10.44, 15.96], [8.328, 3.8, 13.867], [4.6, 8.321, 14.668], [2.259, 4.764, 15.488], [3.305, 7.028, 17.806], [5.193, 1.039, 17.807], [8.247, 5.938, 17.1], [2.571, 5.064, 14.41], [4.185, 9.455, 20.388], [6.912, 3.798, 15.809], [7.537, 8.824, 14.665], [9.372, 9.433, 21.208], [9.079, 6.111, 16.135], [7.576, 2.807, 16.147], [7.869, 2.383, 17.319], [3.98, 1.387, 18.019], [2.876, 5.354, 13.33], [1.905, 8.548, 16.894], [9.87, 10.335, 15.87]]}, "structure_after_r2SCAN": {"cell_angstrom": [10.5, 10.5, 30.0], "elements": "O Si Si O O Si Si O O Si O O O O O O Si Si O O O O O Si O O O O O Si O O Si Si Si O O O O O Si O Si O O Si O Si O O O O O O Si Si Si O Si O Si O O O O O Si Si Si O O O O O O O Hf O O Hf Hf O Hf O Hf O O Hf O O O Hf O O Hf O Hf O O Hf O O O O Hf O O O Hf Hf O O O Hf O Hf O Hf O O O Hf O Hf O Hf O O O Hf O O Hf O O Hf O Hf O O O Hf O O C O O O Lu Lu C O O C O C O O O O C C O O O O O", "tags": "01110110100100100000110011110000010110001101001101000110001101001101100012212112121121211212222111121122221221122221211121122112121112212211212211111111111111111111111", "positions_angstrom": [[3.617, 1.126, 7.373], [10.482, 1.858, 11.681], [8.019, 0.397, 11.786], [7.954, 0.706, 10.193], [2.63, 7.328, 5.546], [6.997, 5.72, 11.622], [3.01, 1.46, 11.455], [6.095, 4.151, 5.783], [7.246, 6.792, 12.793], [1.507, 3.139, 6.169], [9.418, 0.23, 6.0], [2.085, 8.482, 9.929], [2.141, 4.634, 5.93], [0.182, 6.115, 5.992], [6.128, 2.853, 10.13], [10.441, 2.784, 5.837], [6.279, 2.517, 5.974], [1.749, 6.162, 6.322], [7.219, 9.412, 6.852], [8.988, 1.961, 7.923], [3.128, 10.374, 11.721], [9.736, 3.154, 12.228], [2.459, 2.173, 5.272], [8.832, 9.543, 6.953], [6.572, 4.192, 12.294], [4.331, 8.226, 11.151], [9.674, 8.08, 10.622], [1.645, 8.253, 12.318], [9.32, 8.074, 6.557], [2.61, 7.685, 8.642], [4.846, 8.746, 6.313], [6.202, 2.205, 7.572], [6.778, 5.261, 6.774], [8.058, 8.182, 13.222], [9.443, 6.507, 6.928], [10.418, 1.49, 10.066], [6.992, 1.641, 12.379], [1.699, 2.822, 7.764], [9.465, 6.393, 8.56], [7.808, 2.2, 5.522], [0.188, 7.632, 11.894], [5.829, 6.209, 10.638], [3.26, 8.761, 6.09], [0.353, 6.135, 11.155], [5.09, 1.649, 5.257], [9.194, 1.832, 6.298], [2.938, 1.639, 9.859], [2.823, 8.842, 11.341], [9.324, 9.931, 8.451], [8.33, 5.591, 10.732], [3.969, 6.852, 8.956], [2.619, 8.9, 7.567], [6.53, 4.688, 8.274], [9.546, 0.625, 12.314], [5.923, 2.709, 11.702], [3.077, 2.262, 8.4], [6.088, 8.315, 7.219], [6.265, 6.781, 6.729], [9.568, 6.492, 10.158], [1.58, 1.91, 12.078], [3.602, 1.123, 5.742], [4.369, 2.276, 12.006], [8.343, 5.433, 6.429], [1.749, 6.509, 7.93], [7.585, 9.401, 12.181], [9.665, 7.81, 13.133], [5.746, 3.326, 8.651], [9.199, 0.903, 9.155], [5.102, 7.458, 9.933], [5.972, 8.356, 8.852], [3.092, 10.142, 5.239], [4.138, 3.494, 8.5], [1.815, 0.238, 18.837], [0.967, 6.808, 22.597], [1.016, 8.559, 24.552], [9.239, -0.247, 19.244], [2.382, 8.557, 23.077], [7.34, 8.586, 20.924], [9.714, 6.276, 19.709], [7.631, 1.551, 23.096], [0.962, 7.08, 20.471], [6.219, -0.194, 22.607], [8.614, 1.67, 19.355], [8.63, 1.522, 14.98], [10.222, 3.302, 24.188], [7.199, 6.777, 18.982], [9.074, 8.555, 24.618], [0.802, 3.134, 20.522], [7.194, 3.257, 18.942], [8.742, 3.3, 22.809], [1.985, 6.35, 18.555], [7.63, 5.052, 23.095], [3.817, 8.556, 24.612], [9.076, 5.055, 24.617], [2.381, 1.556, 23.075], [7.328, 1.552, 20.925], [8.822, 8.235, 19.407], [2.2, 1.646, 20.979], [4.78, 1.33, 20.583], [7.634, 8.553, 23.091], [2.135, 8.615, 20.988], [6.649, 0.048, 18.702], [6.26, 1.551, 24.568], [6.215, 3.3, 22.609], [2.38, 5.058, 23.077], [3.497, 6.808, 22.793], [7.336, 4.972, 20.914], [8.745, 6.803, 22.804], [10.221, 6.804, 24.187], [5.929, 3.233, 20.456], [4.766, 5.195, 20.522], [6.216, 6.796, 22.609], [9.075, 1.55, 24.621], [10.223, -0.196, 24.186], [6.261, 5.049, 24.568], [5.975, 6.862, 20.539], [0.965, 3.306, 22.596], [5.846, -0.362, 20.588], [9.359, 4.842, 14.85], [8.928, 8.211, 17.376], [1.018, 1.557, 24.553], [3.248, 1.494, 19.183], [11.03, 8.441, 18.893], [4.964, 3.305, 24.19], [6.26, 8.553, 24.558], [8.33, 5.013, 18.976], [1.93, 5.055, 20.838], [3.499, -0.195, 22.791], [10.161, 1.484, 20.709], [4.964, 6.804, 24.19], [4.52, 3.222, 18.94], [6.27, 0.027, 16.508], [11.16, -0.357, 20.367], [3.495, 3.309, 22.794], [1.017, 5.055, 24.554], [10.921, 8.139, 16.905], [0.97, -0.189, 22.596], [4.965, -0.196, 24.188], [9.69, 3.513, 19.372], [2.018, 3.195, 18.903], [8.748, -0.197, 22.801], [3.303, 4.771, 19.228], [3.818, 1.556, 24.604], [3.818, 5.058, 24.609], [2.88, 6.769, 17.647], [4.394, 8.729, 14.206], [4.924, 6.564, 14.869], [10.545, 6.338, 15.945], [8.492, 9.897, 16.115], [8.355, 3.353, 13.768], [4.668, 7.653, 14.55], [2.302, 4.312, 15.852], [3.994, 6.141, 17.739], [5.812, 0.177, 17.651], [8.958, 5.203, 17.012], [2.442, 4.653, 14.749], [4.862, 8.482, 20.258], [7.419, 3.108, 15.924], [7.688, 8.651, 14.668], [10.037, 8.476, 21.066], [9.608, 5.465, 15.942], [8.161, 2.12, 16.07], [8.55, 1.57, 17.18], [4.584, 0.421, 17.924], [2.586, 4.979, 13.646], [2.578, 7.627, 16.8], [10.576, 9.653, 15.877]]}, "run_times": ["melt and quench of 2 cells with the learned potential PET-MAD, 64 runs (167 atoms): 2,391 to 5,762 s each on 4 vCPUs (AMD EPYC, Intel Xeon).", "r²SCAN relaxation, 122 runs (167 atoms): 195 to 1,183 s each on 16 vCPUs (AMD EPYC, Intel Xeon).", "HSE06 single point, 4 runs (167 atoms): 502 to 599 s each on 16 vCPUs (AMD EPYC).", "r²SCAN relaxation (167 atoms): 534 s on 16 vCPUs (AMD EPYC)."]}